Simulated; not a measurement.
{"formula": "Zn2TiO4", "space_group": "P4_322", "property": "point defect", "of": {"defect": "Ti vacancy"}, "method": {"name": "HSE06 supercell at one k-point, with the atoms held where r²SCAN left them after a search in PBEsol, and corrected for its size, with a higher spin's energy counted from its closed shell's by a second code", "program": "VASP 6.6.1, with our DFT code for the band gap and the permittivities, our DFT code for the energy of a higher spin against its closed shell, and pydefect 0.10.1 for the correction", "known_error": "This sort of defect wasn't checked systematically, but donors' levels deeper than 0.1 eV were 0.3 eV from measured ones on average, and anion vacancies' 0.5 eV. None of those checks against measurement had a state whose energy was counted from its closed shell's by a second code, as one is here."}, "notes": ["Charges from +4 to −4 were calculated, in a supercell of 112 atoms whose images lie 11.9 Å apart. There, at one mean-value k-point, away from Γ, VASP relaxed 79 defect structures with PBEsol, and then, with r²SCAN, the best at each charge that the defect held. A relaxation stops, often at its first step in the second functional, once it is predicted to gain under 4 meV more in the first or 8 meV in the second, and that gain is counted. One that runs out of steps may have up to 50 meV left. The size correction (after Kumagai and Oba) uses a static permittivity of 20 to 27 by axis.", "At a charge of −2 or above, the vacancy's holes can bond the anions around it in many ways. So further starting structures brought those anions together, or moved one towards the empty site. The most promising new structures, if any, were also relaxed in r²SCAN, and count where it finds them clearly lower. A still lower one isn't ruled out.", "Only the nearest neighbours are listed, so longer bonds may be left out.", "The remaining notes are on the crystal's structure and ground state.", "The gap in r²SCAN is typically 20 to 30% too narrow, by our tests."], "caution": "Some of these results are doubtful; see the notes after them.", "structure": {"cell": {"a": 5.999, "c": 8.38}, "sites": [["Zn", "4a", 0, 0.2432, 0], ["Zn", "4c", 0.2534, 0.2534, 0.625], ["Ti", "4b", 0.5, 0.2376, 0], ["O", "8d", 0.0244, 0.2646, 0.2503], ["O", "8d", 0.265, 0.4844, 0.0168]], "relaxed_in": "r²SCAN", "starting_structure": "a measured one from the Crystallography Open Database"}, "values": {"host_band_gap_eV": 4.16, "stable_charges": null, "transition_levels": [{"charges": "+3/+1", "above_valence_band_eV": 0.81, "below_conduction_band_eV": 3.35}, {"charges": "+1/0", "above_valence_band_eV": 0.89, "below_conduction_band_eV": 3.27}, {"charges": "0/-1", "above_valence_band_eV": 1.39, "below_conduction_band_eV": 2.77}, {"charges": "-1/-2", "above_valence_band_eV": null, "below_conduction_band_eV": null}, {"charges": "-2/-4", "above_valence_band_eV": 2.14, "below_conduction_band_eV": 2.02}]}, "ground_state": {"method": "r²SCAN", "program": "our DFT code", "energy_above_hull_meV_per_atom": 13, "magnetic_order": "none"}, "notes_on_the_results": {"notes": ["VASP then ran HSE06 on nine of the defect's structures and on the perfect cell, with the atoms held. Those are the states that were stable in r²SCAN or might become so, and the hybrid hasn't tested any other charge. The valence-band top is the perfect cell's highest level, moved by r²SCAN's step from its k-point to the true top, and the gap of 4.2 eV is HSE06's by our DFT code.", "A hybrid can put a charge's structures and spins in another order than r²SCAN does, and tends to favour bonds between anions. So any other one that r²SCAN had relaxed was to be repeated too, if by r²SCAN's differences of energy it would come within 0.2 eV of being stable in HSE06, within 0.5 eV at a charge that HSE06 hadn't yet run, or within 0.8 eV where it has more such bonds than r²SCAN's choice. None came so near.", "The level (+3/+1) lies 0.81 eV above the valence-band top and 3.35 eV below the conduction-band bottom. It takes more than one electron at once (negative U), and there the charge +2 lies 0.22 eV higher. (+1/0) lies 0.89 eV above the valence-band top and 3.27 eV below the conduction-band bottom. (0/−1) lies 1.39 eV above the valence-band top and 2.77 eV below the conduction-band bottom. (−2/−4) lies 2.14 eV above the valence-band top and 2.02 eV below the conduction-band bottom. It takes more than one electron at once (negative U), and there the charge −3 lies 0.14 eV higher.", "At a charge of −4, its 6 nearest O (at first 1.91 to 2.05 Å away) move about 0.25 Å outwards. At a charge of −2, its 6 nearest O (at first 1.91 to 2.05 Å away) move by up to 0.3 Å outwards and 0.2 Å inwards, and two O have formed a bond of 1.51 Å. At a charge of −1, with one unpaired electron and 91% of the atoms' spin on two O, its 6 nearest O (at first 1.91 to 2.05 Å away) move by up to 0.2 Å outwards and 0.2 Å inwards, and two O have formed a bond of 1.34 Å. At a charge of 0, one O atom nearby moves 1.7 Å, into the empty site, and then has 2 O at 1.43 to 1.53 Å. At a charge of +1, with one unpaired electron and 60% of the atoms' spin on two O, one O atom nearby moves 2.0 Å, into the empty site, and then has 2 O at 1.39 to 1.44 Å.", "Where a closed shell's last filled and first empty orbitals lay close in energy and were at least partly localised, our DFT code relaxed it in r²SCAN both without spin and as a triplet. For the charge of +2, where they lay 0.09 eV apart, the triplet lies 0.65 eV higher than the closed shell once the spread carriers have moved with the band edges (0.20 eV lower before). So the spin at +2 is unsure in r²SCAN. Our DFT code then ran HSE06 on both spins, each held at its own structure in r²SCAN. The higher spin's energy is VASP's for the closed shell plus our DFT code's difference, and its atoms' spins are our DFT code's, by Hirshfeld's partition. In HSE06 the triplet at +2 is 0.70 eV lower than the closed shell, and takes its place. No state with opposed spins and no net moment was sought.", "At a charge of +2, HSE06 leaves a force of 2.0 eV/Å, net of any in the perfect cell, on an atom of a localised state that misses being stable by 0.22 eV, so that state might gain up to some tenths of an eV by relaxing.", "The study in r²SCAN has these doubts, which the hybrid hasn't tested. With the Fermi level at the conduction-band bottom, Zn on Ti's site and a distant vacancy of Zn together may cost less, so there this vacancy may turn into such a pair.", "In the study in r²SCAN, the last hole at a charge of +3 is bound hardly more deeply, if at all, than one that traps itself in the perfect crystal, which gains 0.47 eV with its self-interaction avoided. So it may belong or pass to the host, and that charge may not be stable. In such a compound of Ti, HSE06's gap may be too wide as well as too narrow, and the levels' depths err with it.", "Separate calculations, on this crystal or similar ones, suggest that, at a charge of −2, −3 or −4, the vacancy may have a lower structure than this search found, in which an atom of another element has left its own site for the empty one. So the values that this is estimated to change most aren't given, and others may be off by some tenths of an eV. The other values and notes are for the structures that were found, which may persist behind a barrier that wasn't calculated."]}, "run_times": {"this_property": ["Our DFT code, r²SCAN single point (28 atoms, 36 k-points): 11 s on 4 vCPUs (AMD EPYC 9R45).", "Our DFT code, HSE06 single point with band energies (28 atoms, 32 k-points, bands at 3 k-points): 2.1 min on 16 vCPUs (AMD EPYC).", "Our DFT code, r²SCAN single point with band energies (28 atoms, 64 k-points, bands at 4 k-points): 30 s on 4 vCPUs (AMD EPYC).", "Our DFT code, r²SCAN DFPT Γ-point phonons, permittivity and Born charges with their ground state (28 atoms, 64 k-points, further k-points of its own for the field's response): 11 min on 4 vCPUs (Intel Xeon Platinum 8259CL).", "pydefect, finite-size charge corrections, 96 runs: 2 to 6 s each on 4 vCPUs, summing to 4.2 min.", "Our DFT code, r²SCAN relaxation of a supercell's atoms, to compare its spins, 2 runs (111 atoms, 1 k-point): 6.5 min (4 steps) and 16 min (spin-polarised, 5 steps) on 4 vCPUs (Intel Xeon).", "Our DFT code, HSE06 single point of a supercell, to compare its spins, 2 runs (111 atoms, 1 k-point): 4.6 min and 20 min (spin-polarised) on 4 vCPUs (Intel Xeon).", "Its runs, timed or not, include those on the perfect crystal, and the semilocal search for the defect's structures."]}}